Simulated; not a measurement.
{"formula": "Sc6Ni2Al", "space_group": "Immm", "property": "Bader charges", "method": {"name": "r²SCAN, with Bader's analysis of the density", "program": "our DFT code", "known_error": "In our tests on over 100 crystals, our DFT code's and VASP's mean charges of an element differed by 0.01 e in the median, and by about 0.3 e at most, in perchlorates, where our DFT code's match a calculation with all the electrons."}, "notes": ["Sites are numbered by element in the order of the structure's list, and are given only where an element's atoms differ by 0.05 e or more.", "A Bader charge is not an oxidation state: in a salt it's usually smaller, and in an alloy it also counts how the atoms share the space.", "Our own script averages the atoms' charges, and gives any maximum of the density on a bond between two like atoms of a non-metal or metalloid to those atoms.", "Electrons between the atoms, as in an electride, count as an atom's unless the density has a maximum there."], "structure": {"cell": {"a": 8.778, "b": 8.791, "c": 9.257}, "sites": [["Sc", "8l", 0, 0.2952, 0.2353], ["Sc", "8m", 0.2026, 0, 0.1766], ["Sc", "8n", 0.2837, 0.315, 0], ["Ni", "4g", 0, 0.1497, 0], ["Ni", "4i", 0, 0, 0.3742], ["Al", "2b", 0, 0.5, 0.5], ["Al", "2d", 0.5, 0, 0.5]], "relaxed_in": "r²SCAN", "starting_structure": "a calculated one from the Alexandria database"}, "values": {"mean_charges_e": {"Sc": 1.12, "Ni": -2.18, "Al": -2.37}, "charges_of_unlike_sites_e": {"Sc1": 0.83, "Sc2": 1.25, "Sc3": 1.29, "Al1": -2.63, "Al2": -2.11}, "mean_basin_volumes_Å3": {"Sc": 15.2, "Ni": 25.5, "Al": 36.5}}, "ground_state": {"method": "r²SCAN", "program": "our DFT code", "energy_above_hull_meV_per_atom": 0, "magnetic_order": "none"}, "run_times": {"this_property": ["Our DFT code, r²SCAN single point with Bader charges (18 atoms, 256 k-points): 25 s on 16 vCPUs (AMD EPYC)."]}}